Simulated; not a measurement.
{"formula": "Cu3RhO6", "space_group": "R3", "property": "band gap and magnetic moments under pressure", "method": {"name": "r²SCAN, from cells of slightly less and more volume with the shape and atoms relaxed, at 0 K", "program": "dft", "known_error": "In our tests of r²SCAN on nine mostly stiff crystals without moments, the gap's dE/d ln V was on average 1.0 eV from the measured one and its dE/dP 7 meV per GPa, though a soft crystal's error per GPa can be many times that, and those tests say nothing of a magnet's slopes."}, "notes": ["The remaining notes are on the crystal's structure and ground state.", "r²SCAN can choose the wrong magnetic order, or give one to a crystal that really has none."], "caution": "Some of these results are doubtful; see the notes after them.", "values": {"gap_slope_with_pressure_meV_per_GPa": 4.4, "gap_slope_with_log_volume_eV": -0.92, "least_direct_gap_slope_with_log_volume_eV": -0.59, "log_moment_slope_with_log_volume": 0.07, "hydrostatic_bulk_modulus_GPa": 209}, "structure": {"cell": {"a": 5, "c": 13.481}, "sites": [["Cu", "3a", 0, 0, 0], ["Cu", "3a", 0, 0, 0.1998], ["Cu", "3a", 0, 0, 0.4952], ["Rh", "3a", 0, 0, 0.6934], ["O", "9b", 0.0066, 0.7004, 0.5962], ["O", "9b", 0.027, 0.3617, 0.7625]], "relaxed_in": "r²SCAN", "starting_structure": "a calculated one from the Alexandria database"}, "ground_state": {"method": "r²SCAN", "program": "dft", "energy_above_hull_meV_per_atom": 58, "band_gap_eV": 0.22, "magnetic_order": "ferrimagnetic"}, "notes_on_the_results": {"notes": ["With 1% less and more volume (steps of 0.01 in ln V), and the shape and atoms relaxed, in the same magnetic order, the pressure changes by +2.15 and −2.04 GPa, which is a bulk modulus of 209 GPa. Each 1% of volume changes a by 0.30% and c by 0.40%.", "The r²SCAN gap changes by +9 meV when squeezed and by −9 meV when stretched, so dE/d ln V is −0.92 eV and dE/dP is 4.4 meV per GPa.", "The least direct gap changes by +6 meV when squeezed and by −6 meV when stretched, so its dE/d ln V is −0.59 eV and its dE/dP is 2.8 meV per GPa.", "The integral of the spin density's size, which is 0.39 μB per atom, changes by −0.07% when squeezed and by +0.06% when stretched, so d ln m/d ln V is 0.07. The net moment doesn't change.", "A slope of under 1 eV in the volume is within the method's error, so even its sign is unsure.", "The remaining notes are on the crystal's structure and ground state.", "Without a U, the gap in r²SCAN of a compound with moments on an open d shell can be several times too narrow."]}, "run_times": {"this_property": ["r²SCAN relaxation in a fixed cell, 5 runs (10 atoms, 432 k-points, spin-polarised): from 21 s (1 step) to 42 s (5 steps) on 16 vCPUs (Intel Xeon), summing to 2.6 min.", "r²SCAN single point with band energies, 3 runs (10 atoms, 432 k-points, spin-polarised): from 30 s (bands at 253 k-points) to 52 s (bands at 252 k-points) on 16 vCPUs (Intel Xeon), summing to 1.9 min.", "Together these used 73 vCPU-minutes."]}}